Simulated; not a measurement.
{"formula": "NaUO2(AsO4)", "space_group": "P-1", "property": "spin–orbit splittings at the band edges", "method": {"name": "r²SCAN with spin–orbit coupling", "program": "dft", "known_error": "In our tests on 11 semiconductors with no atom heavier than tellurium, r²SCAN's split-off energies were typically 5% under the measured ones (in Carrier and Wei, arXiv:cond-mat/0403409), while its gaps are usually too narrow, and its spin splittings have had only one test against measurement (Sakano et al., arXiv:1205.3005)."}, "notes": ["The bands, and so the gap, were made self-consistent with spin–orbit coupling, with no atom moved.", "The crystal has an inversion, which with time reversal keeps every level twofold, so no band's spins are split.", "Coordinates of k are in the reciprocal axes of the conventional cell.", "The remaining notes are on the crystal's structure and ground state.", "Where empty 5f levels set the gap, that in r²SCAN can be far narrower than a hybrid functional's, and we haven't tested it against measurement.", "With spin–orbit coupling a gap in r²SCAN is usually too narrow, so it needn't be nearer the real one than the gap without."], "values": {"r²SCAN_gap_without_the_coupling_eV": 2.47, "r²SCAN_gap_with_the_coupling_eV": 2.24, "valence_top_at": "zone-boundary point k = (0.5, −0.5, 0)", "conduction_bottom_at": "zone-boundary point k = (0, 0.5, −0.5)", "valence_spin_splitting_meV": 0, "valence_spin_splitting_coefficient_α_eV_Å": 0, "conduction_spin_splitting_meV": 0, "conduction_spin_splitting_coefficient_α_eV_Å": 0}, "structure": {"cell": {"a": 5.377, "b": 5.748, "c": 9.693, "alpha": 92.5, "beta": 98.39, "gamma": 103.12}, "sites": [["Na", "2i", 0.0785, 0.4779, 0.7942], ["U", "1a", 0, 0, 0], ["U", "1h", 0.5, 0.5, 0.5], ["As", "2i", 0.4407, 0.026, 0.7366], ["O", "2i", 0.1873, 0.4368, 0.3929], ["O", "2i", 0.1806, 0.3094, 0.018], ["O", "2i", 0.2547, 0.8984, 0.8528], ["O", "2i", 0.2477, 0.885, 0.1835], ["O", "2i", 0.3407, 0.2638, 0.6745], ["O", "2i", 0.4035, 0.8104, 0.608]], "relaxed_in": "r²SCAN", "starting_structure": "a guess, made by putting other elements into another crystal's structure, and relaxing or resizing it with learned potentials"}, "ground_state": {"method": "r²SCAN", "program": "dft", "energy_above_hull_meV_per_atom": 0, "magnetic_order": "none"}, "notes_on_the_results": {"notes": ["Without the coupling, the valence edge at the zone-boundary point k = (0.5, −0.5, 0) has three levels within 596 meV. With it, the second pair of levels there lies 461 meV lower than the first, and the third 718 meV lower. The closest fit to one threefold level has a split-off energy of 312 meV. That doesn't count as a value, since levels so far apart may be unrelated, and fit by chance.", "Without the coupling, the conduction edge isn't a threefold level that lies clear of the other bands, so it gets no split-off energy."]}, "run_times": {"this_property": ["r²SCAN+SOC single point with band energies (18 atoms, 32 k-points, with a search for the band edges over many further k-points): 28 s on 16 vCPUs (Intel Xeon)."]}}